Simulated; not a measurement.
{"film": "amorphous In–Ga–Zn oxide (In:Ga:Zn = 4:2:3)", "defect": "one added H", "series": "Added H atoms in amorphous In–Ga–Zn oxide (In:Ga:Zn = 4:2:3), from site to site", "method": "Plane-wave PAW DFT in our DFT code, at the one k-point (¼, ¼, ¼) and at the film's own fixed lattice. r²SCAN found the structures, with the middle of a smooth cutoff at 330 eV in the searches and then at 540 eV. HSE06, DD-PBE0 and HISS are single points at those structures, at 510 eV. DD-PBE0 has 1/ε∞ = 0.267 of exact exchange, by the film's calculated ε∞, and HISS is a double range-separated hybrid. An even number of electrons was relaxed without spin, and then tested for a lower magnetic state in r²SCAN, but in the hybrids only at saddles with a narrow gap. \"HSE06, relaxed\" is no single point, but has each structure converged again in HSE06. At each charge DFT relaxed starting structures about the site, and for a full shell that stayed there a learned potential proposed more. The lowest form at the site was taken, which needn't be the lowest in the cell. Where hops were searched, it then settled, step by step, into any lower minimum that it reaches with its electrons kept, either over less than 0.2 eV or, if that minimum is no hop away, by a way no higher than its lowest hop. Values are for the settled form unless they say otherwise. H was searched throughout one sphere, of radius 3.5 Å about an O, so its forms lie at different places. At +1 it's a hydroxyl. At −1 it was searched as H⁻ on metal, and separately as a hydroxyl beside two electrons that metals trap within 4.2 Å of the H, and a level takes the lower of those in each method unless it says otherwise. That second search mostly began by drawing two metals together as the O between them made way. It had no learned potential, hops or settling, so how fast its form arises is unknown, and charge 0 wasn't started from it. A formation energy has the Fermi level at the conduction edge, counts O from ½O₂ and H from ½H₂ at rest, and has Kumagai and Oba's correction for a charge's images. A level (q/q′) is the Fermi level at which those charges tie. Levels are counted from the same method's conduction edge in the perfect cell, with its atoms at rest, so a negative one is in the gap and a positive one in the band. That edge is at Γ, from a 2×2×2 mesh. Electrons that spread over more than a quarter of the atoms are the band's, and give no value. Atoms' shares and charges, lengths and harmonic wavenumbers are r²SCAN's. A free energy adds the ideal gas and three modes for each atom that comes or goes, and no other change in the film's vibrations or edges. To see whether the glass itself had relaxed, each full shell's form was undone, with any missing O put back in the best of up to 25 holes. A form one hop away wasn't, and may include such a gain. It's the end of one of the lowest few hops, and others may end lower. In, Ga and Zn count as bonded to O within 2.65, 2.35 and 2.5 Å, and to H within 2.45, 2.2 and 2.25. A bond to O is broken or made if it passes that by 0.15 Å on both sides. Coordinates are in Å from the O, the vacant site, the H or the middle of two H.", "film's_making": "The film is modelled by 6 cubic, periodic and stoichiometric cells of 168 atoms, with no surface and no hydrogen of their own. A learned potential cooled each from a melt, at 10 K/ps from 1,900 to 700 K, at no pressure. 2 more of this film's cells were dropped for beginning to crystallise. r²SCAN relaxed the cells to zero pressure, though a cube keeps a shear stress of about 1 GPa, and aged them: it put a vacancy (neutral, and +2) or a proton at each O, or a hydride beside each metal atom, relaxed, undid that and relaxed again, and kept any form that was over 0.04 eV lower with no O–O or metal–metal bond. A wider search can still find lower ones. A sputtered or ALD film isn't made so, and its structure may differ.", "known_errors": "At 34 sites r²SCAN's search was repeated with twice the effort and another seed. Of their 60 forms, 49 kept their energy within 0.05 eV. Seven came out lower, by up to 0.4 eV (about 30% of r²SCAN's gap), and four higher, by up to 0.75. Forms in five compositions were relaxed again in cells eight times as large, in r²SCAN at the lower cutoff and with no new search. Some bare vacancies then gave their electrons to the band, and fell by 0.4 to 1.5 eV (30% of r²SCAN's gap or more), so the small cell can hold forms that a film wouldn't. They were all three neutral ones whose filled level lay within 0.3 eV of the conduction edge, three of 13 from there to 0.7, and seven of nine at +1 within 0.6, but none of 13 deeper forms. With electrons kept at the defect, 39 levels moved by 0.05 eV (root mean square; 4% of that gap), and 81 formation energies by 0.06, but 20 others, in which more than five atoms move over 0.5 Å, by 0.18 (15%). At the same structures, 16 r²SCAN levels differed in VASP by 0.04 eV, and 40 formation energies by 0.07 (root mean squares; 3 and 5% of the gap). From each method's conduction edge, 29 levels lay on average 0.57 eV higher in r²SCAN than in the RPA with G₀W₀'s edge, and 0.40 higher in HSE06 (19 and 14% of G₀W₀'s gap). DD-PBE0's and HISS's differed from the RPA's by 2 and 5% of it (root mean squares), though their gaps are 17% wider. Those tests were made before the hydroxyl was searched at −1. With about twice the starts its energy stayed within 0.05 eV at 17 of 24 sites, fell at six, by up to 0.3 eV (about 25% of r²SCAN's gap), and rose at one, by 0.4. A site then also starts from the whole cell's other minima, which lowered about one in eight, by a median of 0.3 eV and up to 1.2. Others may be missed by as much. In cells eight times as large, 20 forms with two electrons trapped beside one H were relaxed again too. Five of the nine whose filled level lay over r²SCAN's conduction edge or within 0.3 eV of it gave them to the band, but none of 11 deeper ones. With their electrons kept, their levels moved by 0.05 eV (root mean square; 3% of r²SCAN's gap). With the hydroxyl, 13 r²SCAN levels differed in VASP by 0.02 eV (2% of the gap), and 11 lay on average 0.57 eV over the RPA's, HSE06's 0.36 over, DD-PBE0's 0.04 under and HISS's 0.06 over (19, 12, 1 and 2% of G₀W₀'s gap). The correction for images puts its whole charge at the H, which by a model of two point charges lowers its level by about 0.02 eV.", "lab_check": "We found no measured thermodynamic level or formation energy of this defect in an amorphous film, so those and their trends with composition are unchecked. r²SCAN and HSE06 make H a shallow donor in crystalline ZnO, In₂O₃ and β-Ga₂O₃, as H or muonium is observed to be, while DD-PBE0 and HISS put its (+1/−1) level 0.3 eV under β-Ga₂O₃'s conduction edge. In dense amorphous InGaZnO₄ each method makes the lowest H⁺ stabler than the lowest H⁻ up to the conduction edge, in all eight cells, and in HSE06 no neutral atom was stable at any of 58 sites, as measured carriers and muons imply. A hydroxyl beside two trapped electrons, which was searched after that check, is stabler than the cell's lowest H⁺ at the edge in one of them in DD-PBE0 and HISS, and in none in r²SCAN or HSE06. With no bar set, H⁻'s filled level there (at the 50 or so sites where it stood out from the valence band) was on average 27% shallower in HSE06 than a measured state that grows with H but may be OH's, and 3 to 6% deeper in HISS and DD-PBE0. Five of hydrogen's harmonic wavenumbers in crystalline ZnO and In₂O₃ were 5.3% from measured ones in r²SCAN (root mean square, with the stretches' anharmonicity taken out), which just misses our bar of 5%. HSE06's gap of amorphous InGaZnO₄ is 21% under measured ones, and DD-PBE0's and HISS's are 8 to 9% over.", "cell": {"atoms": "In32 Ga16 Zn24 O96", "side_Å": 12.91, "film's_density_g/cm³": 6.04}, "site": "cell 5, site 72, an O that was chosen at random, apart from its cell's others", "cell's_gap_eV": {"r²SCAN": 1.12, "HSE06": 2.2, "DD-PBE0": 3.06, "HISS": 3.15, "HSE06, relaxed": 2.27}, "calculated_static_permittivity_in_the_correction": 13.1, "charges": [{"charge": "+1", "starting_structures": "45, of which 15 went to another place or bonding", "hydrogen_is": "a hydroxyl", "hydrogen": [{"nearest_O_Å": 0.974, "next_O_Å": 1.89, "between_those_O_Å": 2.8, "nearest_O's_metals": "In at 2.17 Å (5 O), In at 2.32 Å (6 O), In at 2.34 Å (6 O)", "Bader_charge_e": 0.59}], "from_the_chosen_site_Å": 3.54, "film's_change": {"furthest_move": "O by 0.38 Å", "bonds_made": "1 Ga–O"}, "atoms_within_3.5_Å_xyz": "H 0.00 0.00 0.00; O -0.23 -0.80 -0.50; O 1.09 1.03 1.14; Zn -0.46 2.22 0.71; In 2.20 -0.71 0.67; O -1.85 -0.19 1.83; In -2.52 -0.97 -0.05; In -0.54 -0.76 -2.65; O 0.93 -2.07 1.78; O -2.31 0.21 -1.90; In 0.33 -3.02 -0.04; O 0.76 0.69 -3.00; O 3.15 0.59 -0.67; O 0.65 3.14 -0.71; O -2.19 2.57 0.06; In -0.66 -1.49 2.98; O -1.73 -2.95 0.33; O 2.41 -2.42 -0.71", "H's_wavenumbers_cm⁻¹": [3513, 961, 648], "formation_energy_eV": {"r²SCAN": -0.84, "HSE06": -0.69, "DD-PBE0": -0.33, "HISS": -0.38, "HSE06, relaxed": -0.66}, "of_which_the_images'_correction_in_r²SCAN_eV": 0.1, "a_lower_form_one_hop_away": {"hop": "the proton moves to another O", "barrier_in_r²SCAN_eV": 0.66, "formation_energy_eV": {"r²SCAN": -1.51, "HSE06": -1.33, "DD-PBE0": -0.97, "HISS": -0.97, "HSE06, relaxed": -1.3}}, "to_add_for_a_free_energy_eV": {"for its H, against 0.05 bar of H₂": {"100 °C": 0.43}}}, {"charge": "0", "searched_without": "any start from the hydroxyl beside trapped electrons, which with one electron may be a form too, and the lowest", "starting_structures": "2, of which 1 gave electrons to the conduction band", "hydrogen_is": "H on metal", "hydrogen": [{"nearest_O_Å": 2.326, "its_metals": "Zn at 1.72 Å (4 O), In at 2.38 Å (5 O)", "Bader_charge_e": -0.17}], "from_the_chosen_site_Å": 3.07, "film's_change": {"furthest_move": "Zn by 0.13 Å"}, "formation_energy_eV": {"r²SCAN": 1.86, "HSE06": 2.2, "DD-PBE0": 2.22, "HISS": 2.32}}, {"charge": "−1", "searched_as": "H⁻ on metal", "starting_structures": "45, of which 2 went to another place or bonding and 9 gave electrons to the conduction band", "hydrogen_is": "H on metal", "hydrogen": [{"nearest_O_Å": 2.61, "its_metals": "Zn at 1.76 Å (4 O), In at 1.87 Å (5 O)", "Bader_charge_e": -0.45}], "from_the_chosen_site_Å": 2.9, "film's_change": {"furthest_move": "In by 0.33 Å"}, "atoms_within_3.5_Å_xyz": "H 0.00 0.00 0.00; Zn -1.71 0.05 0.44; In 1.60 -0.96 -0.03; O 2.00 0.57 1.58; O -2.18 0.81 -1.25; O -1.23 0.09 2.40; O 0.72 -2.00 -1.67; O -1.77 -2.09 0.39; O 2.49 0.24 -1.48; Zn 0.23 -0.51 -2.90; O 0.95 -2.18 1.89; Zn -1.00 -1.86 2.24; In 0.51 1.22 2.86; O -0.17 2.79 1.63; Zn -0.55 -3.16 -0.66; O 0.37 1.40 -3.01; In 1.92 2.27 -1.80", "H's_wavenumbers_cm⁻¹": [1560, 729, 692], "highest_filled_Kohn–Sham_level_with_over_8%_on_H,_where_near_or_over_the_valence_edge_eV": {"r²SCAN": -0.75, "HSE06": -1.64, "DD-PBE0": -2.47, "HISS": -2.41, "HSE06, relaxed": -1.74}, "formation_energy_eV": {"r²SCAN": 1.17, "HSE06": 1.07, "DD-PBE0": 0.7, "HISS": 0.73, "HSE06, relaxed": 1.03}, "of_which_the_images'_correction_in_r²SCAN_eV": 0.12, "to_add_for_a_free_energy_eV": {"for its H, against 0.05 bar of H₂": {"100 °C": 0.3, "250 °C": 0.42}}}, {"charge": "−1", "searched_as": "a hydroxyl beside two trapped electrons", "starting_structures": "98, of which 41 gave electrons to the conduction band, 4 went to another place or bonding and 5 trapped their charge elsewhere in the film", "hydrogen_is": "a hydroxyl", "hydrogen": [{"nearest_O_Å": 1.013, "next_O_Å": 1.58, "between_those_O_Å": 2.58, "nearest_O's_metals": "In at 2.08 Å (5 O), In at 2.10 Å (6 O)", "Bader_charge_e": 0.64}], "trapped_electrons": {"of_the_highest_filled_level": "In with 3 O has 23% (and gains 0.76 e), In with 5 O has 11% (and gains 0.37 e)", "closest_of_those_metals": "In–In at 2.80 Å, against 3.87 in the perfect film"}, "from_the_chosen_site_Å": 2.59, "film's_change": {"furthest_move": "O by 1.47 Å", "move_over_0.5_Å": "1 O and 1 In", "bonds_broken": "5 In–O", "bonds_made": "1 In–O, 1 Ga–O and 1 Zn–O"}, "atoms_within_3.5_Å_xyz": "H 0.00 0.00 0.00; O 0.36 -0.16 0.93; O -0.48 0.55 -1.40; In 2.42 -0.36 0.72; O 2.36 0.07 -1.31; In -0.77 0.61 2.53; In -2.16 1.60 -0.66; In 1.16 1.73 -1.84; O 0.14 -2.62 -1.00; O -1.59 2.23 1.40; Zn -1.32 -0.73 -2.69; O 1.66 2.72 0.05; O -2.53 -0.50 2.05; Ga 0.57 -3.21 0.62; O 1.99 -2.41 1.52", "H's_wavenumbers_cm⁻¹": [2757, 1283, 932], "trapped_electrons'_Kohn–Sham_level_eV": {"r²SCAN": -0.04, "HSE06": -0.57, "DD-PBE0": -1.33, "HISS": -1.03, "HSE06, relaxed": -0.73}, "formation_energy_eV": {"r²SCAN": 0.89, "HSE06": 0.6, "DD-PBE0": 0.25, "HISS": 0.3, "HSE06, relaxed": 0.55}, "of_which_the_images'_correction_in_r²SCAN_eV": 0.13, "to_add_for_a_free_energy_eV": {"for its H, against 0.05 bar of H₂": {"100 °C": 0.43}}, "relaxed_at_+1,_in_r²SCAN_at_the_lower_cutoff": {"over_the_form_given_at_+1_eV": 0.85, "film's_furthest_atom_from_its_first_place_Å": 1.42}}], "level_(+1/−1)_from_the_conduction_edge_eV": {"r²SCAN": 0.87, "HSE06": 0.65, "DD-PBE0": 0.29, "HISS": 0.34, "HSE06, relaxed": 0.6}, "that_level_with_each_form_at_−1_eV": {"searched as H⁻ on metal": {"r²SCAN": 1.01, "HSE06": 0.88, "DD-PBE0": 0.52, "HISS": 0.56, "HSE06, relaxed": 0.84}, "searched as a hydroxyl beside two trapped electrons": {"r²SCAN": 0.87, "HSE06": 0.65, "DD-PBE0": 0.29, "HISS": 0.34, "HSE06, relaxed": 0.6}}, "that_level_with_the_lower_forms_one_hop_away_eV": {"r²SCAN": 1.2, "HSE06": 0.97, "DD-PBE0": 0.61, "HISS": 0.64, "HSE06, relaxed": 0.92}, "stable_charge_at_the_conduction_edge,_before_any_hop": {"r²SCAN": "+1", "HSE06": "+1", "DD-PBE0": "+1", "HISS": "+1", "HSE06, relaxed": "+1"}, "those_methods_agree_on_it": true, "notes": ["At charge +1, it settled outside the places or the bonding that were searched, and the values are for where it went.", "At charge 0, in relaxed HSE06, the electrons lie in the conduction band, so there is no value.", "At charge 0, the program warns of gap_may_close in relaxed HSE06.", "At charge 0, relaxing in HSE06 led to another structure, with a move of 2.1 Å, so that has no value.", "In the second form at −1, in r²SCAN, the highest filled level lies over the conduction edge or within 0.3 eV of it, so in a larger cell the band may take its electrons.", "In the second form at −1, the film doesn't go back once the defect is undone, but in r²SCAN stays 0.46 eV over where it began."], "note_on_the_runs": "A run of rough relaxations has up to four, with the time of all and the steps of the longest.", "run_times": ["rough r²SCAN relaxations of a search, in our DFT code, 31 runs (168 to 169 atoms): 47 to 584 s each on 8 vCPUs (AMD EPYC, Intel Xeon).", "relaxations with a learned potential, and not DFT, 2 runs (169 atoms): 6 s each on one shared H100.", "r²SCAN relaxation and single point, in our DFT code, 6 runs (168 to 169 atoms): 185 to 305 s each on 8 vCPUs (AMD EPYC).", "single points in HSE06, DD-PBE0, HISS, with the search for lower states, in our DFT code, 4 runs (168 to 169 atoms): 55 to 79 s each on one H200.", "HSE06 relaxation and single point, in our DFT code, 4 runs (168 to 169 atoms): 23 to 70 s each on one H200.", "r²SCAN force constants by finite differences, in our DFT code, 3 runs (169 atoms): 220 to 397 s each on 8 vCPUs (AMD EPYC).", "the molecule H₂ in each method, in our DFT code (2 atoms): 179 s on 8 vCPUs (AMD EPYC).", "rough r²SCAN relaxations of a search, in our DFT code, 27 runs (168 to 169 atoms): 187 to 1,564 s each on 4 vCPUs (AMD EPYC, Intel Xeon).", "single points in HSE06, DD-PBE0, HISS, with the search for lower states, in our DFT code (169 atoms): 53 s on one H100.", "HSE06 relaxation and single point, in our DFT code (169 atoms): 23 s on one H100.", "single points in r²SCAN, HSE06, DD-PBE0, HISS, with the search for lower states, in our DFT code (168 atoms): 124 s on one H200.", "single points in HSE06, with the search for lower states, in our DFT code (168 atoms): 43 s on one H200."]}